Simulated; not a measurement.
{"formula": "CuHg2InS4", "space_group": "Pmn2_1", "property": "Bader charges", "method": {"name": "r²SCAN, with Bader's analysis of the density", "program": "our DFT code", "known_error": "In our tests on over 100 crystals, our DFT code's and VASP's mean charges of an element differed by 0.01 e in the median, and by about 0.3 e at most, in perchlorates, where our DFT code's match a calculation with all the electrons."}, "notes": ["A Bader charge is not an oxidation state: in a salt it's usually smaller, and in an alloy it also counts how the atoms share the space.", "Our own script averages the atoms' charges, and gives any maximum of the density on a bond between two like atoms of a non-metal or metalloid to those atoms.", "Electrons between the atoms, as in an electride, count as an atom's unless the density has a maximum there.", "The values leave out spin–orbit coupling.", "The remaining notes are on the crystal's structure and ground state.", "r²SCAN puts Cu's and Ag's filled d levels too high, so such a compound's gap is typically 0.6 to 1.1 eV too narrow, and can close."], "values": {"mean_charges_e": {"Cu": 0.56, "Hg": 0.58, "In": 1.32, "S": -0.76}, "mean_basin_volumes_Å3": {"Cu": 14.3, "Hg": 25.0, "In": 19.3, "S": 26.2}}, "structure": {"cell": {"a": 8.021, "b": 7.059, "c": 6.649}, "sites": [["Cu", "2a", 0, 0.162, 0], ["Hg", "4b", 0.249, 0.3319, 0.4945], ["In", "2a", 0, 0.8377, 0.4981], ["S", "2a", 0, 0.1578, 0.6539], ["S", "2a", 0, 0.8601, 0.1242], ["S", "4b", 0.2359, 0.3201, 0.1073]], "relaxed_in": "r²SCAN", "starting_structure": "a calculated one from the Alexandria database"}, "ground_state": {"method": "r²SCAN", "program": "our DFT code", "energy_above_hull_meV_per_atom": 15, "magnetic_order": "none"}, "run_times": {"this_property": ["Our DFT code, r²SCAN single point with Bader charges (16 atoms, 240 k-points): 25 s on 16 vCPUs (AMD EPYC)."]}}